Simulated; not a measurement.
{"formula": "TaNb4B6", "space_group": "Cmmm", "property": "optical response and colour of a metal", "method": {"name": "r²SCAN", "program": "dft", "known_error": "In our tests on 21 metals, its reflectance near 633 nm missed the measured one by 4 percentage points in the median, but by 19 to 28 in copper, TiN and AuAl₂, and in an earlier test by 38 in VN."}, "notes": ["The spectrum is that of independent particles, without local fields or spin–orbit coupling. The free electrons' damping isn't calculated, but taken as 0.1 eV. The transitions between bands are smeared by 0.1 eV, and their lifetimes, which would smooth peaks and dips, are left out.", "A reflectance is a flat surface's at normal incidence, and the colour is that of its mirror reflection in daylight. They and ε are means over polarisations. The film is free-standing and has that mean ε, and the sunlight is AM1.5G. The sphere is far smaller than the wavelength, and a value for a range is a mean over photon energy.", "The lowest plasmon is taken as the first energy at which ε₁ rises through zero with an ε₂ under 2, or under 5 if that zero is sharp. The strongest peak of energy loss can lie far higher. Over 8 eV ε₁ often grazes zero, so the plasmon can be many eV wide, and another zero could have counted. Its energy hasn't been tested against measurement."], "values": {"unscreened_plasma_energy_of_free_electrons_eV": 5.15, "least_unscreened_plasma_energy_over_polarisations_eV": 4.94, "polarisation_of_plasmon_and_onset": "none, as they are those of the mean ε", "lowest_plasmon_eV": 23.19, "interband_onset_eV": null, "reflectance_percent": {"450 nm": 47, "550 nm": 51, "633 nm": 53, "650 nm": 54}, "permittivity_at_633_nm": {"ε1": 0.05, "ε2": 19}, "interband_ε2": {"0.5 eV": 74, "0.75 eV": 44, "1 eV": 32, "1.25 eV": 27, "1.5 eV": 24, "2 eV": 19, "3 eV": 15, "5 eV": 13}, "colour_CIELAB": {"L*": 77, "a*": 1, "b*": 4, "C*": 4}, "sunlight_absorbed_by_an_opaque_piece_percent": 41, "daylight_through_a_10_nm_film_percent": 25, "width_of_hyperbolic_range_eV": 0.0, "absorption_of_a_small_sphere_in_water_um2_per_um3": {"400 to 700 nm": 14, "700 to 1350 nm": 5.3}, "mean_interband_ε2_from_800_to_2500_nm": 37}, "structure": {"cell": {"a": 3.152, "b": 22.79, "c": 3.298}, "sites": [["Ta", "2a", 0, 0, 0], ["Nb", "4i", 0, 0.386, 0], ["Nb", "4j", 0, 0.1942, 0.5], ["B", "4i", 0, 0.2725, 0], ["B", "4j", 0, 0.0814, 0.5], ["B", "4j", 0, 0.4606, 0.5]], "relaxed_in": "r²SCAN", "starting_structure": "a calculated one from the Open Quantum Materials Database"}, "ground_state": {"method": "r²SCAN", "program": "dft", "energy_above_hull_meV_per_atom": 14, "magnetic_order": "none"}, "notes_on_the_results": {"notes": ["The free electrons' plasma energy is 5.15 eV (5.4 along a, 5.1 along b and 4.9 along c). The mean ε₁ first rises through zero at 1.95 eV, but with an ε₂ of 19 that is too damped to count as a plasmon. The lowest zero that is sharp, or has little loss, is the plasmon at 23.19 eV.", "The mean ε₂ of the transitions between bands is already over 1 at 0.3 eV, the lowest energy that is looked at, so no onset is given. A clear window, in which it stays under 1 just above the plasmon, is looked for only where the plasmon lies under 5 eV.", "At 633 nm, by axis, ε is −2.1 + 16i along a, −0.89 + 21i along b and 3.1 + 20i along c. Depending on the polarisation, it reflects 53% along a, 55% along b and 52% along c, a contrast of 4 points by the unrounded values.", "The absorption of a small sphere of it in water has no strong, clear peak between 0.5 and 5 eV, but rises to 37 μm² per μm³ by 5 eV. The sphere's plasmon needs ε₁ near −3.5 and a small ε₂.", "From 1.54 eV to 2.37 eV, ε₁ is negative for one polarisation and positive for another, and that is the widest of several such stretches. But to count as hyperbolic it has to be larger in size than ε₂ in both, and no such range is 0.05 eV wide. Within that stretch it comes nearest at 1.94 eV, where ε is −2.5 + 16i along a, −0.95 + 21i along b and 2.9 + 20i along c."]}, "run_times": {"this_property": ["r²SCAN single point with independent-particle optics (11 atoms, 630 k-points, 65 empty bands): 30 min on 4 vCPUs (AMD EPYC)."]}}